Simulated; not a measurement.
{"formula": "CsErSe2", "space_group": "R-3m", "property": "effective masses", "method": {"name": "r²SCAN+rVV10 without spin–orbit coupling or phonons, as the bare bands' conductivity masses, averaged over each edge's carriers at 300 K", "program": "Our DFT code and BoltzTraP2 26.3.1", "known_error": "We have no test with 4f electrons in the core, and in our tests against HSE06 with spin–orbit coupling, r²SCAN's mean masses were 8% off for the electrons of 12 semiconductors and 13% off for the holes of nine, which were mostly too light."}, "notes": ["A carrier's mass is the harmonic mean over directions.", "The distance to the next band is the least at one k-point, among the states within 0.1 eV of the edge.", "Real 4f levels, which are left out, can lie within the gap, and then take the place of a band edge.", "Spin–orbit coupling splits a degenerate valence top, and can make the holes' density-of-states mass lighter.", "Coordinates of k are in the reciprocal axes of the conventional cell.", "The remaining notes are on the crystal's structure and ground state.", "Er is calculated as trivalent, with its 4f electrons held in the core, so their moment and levels are left out. Its PAW file is pslibrary's, regenerated with an added f projector that was set by agreement with VASP.", "The gap in r²SCAN+rVV10 is usually too narrow, but the 4f levels that are left out, above all Pr's and Tb's, can really lie inside a wide gap, and make the real one narrower still."], "values": {"electron_mass_mₑ": 0.45, "electron_masses_by_direction_mₑ": {"in the ab plane": 0.41, "along c": 0.54}, "electron_density_of_states_mass_mₑ": 1.1, "effective_density_of_conduction_states_at_300_K_per_cm3": 3e+19, "conduction_bottom_at": "zone-boundary point k = (0, 0.5, 1)", "distance_to_the_next_conduction_band_eV": 1.88, "hole_mass_mₑ": 0.71, "hole_masses_by_direction_mₑ": {"in the ab plane": 0.5, "along c": 4.0}, "hole_density_of_states_mass_mₑ": 1.5, "effective_density_of_valence_states_at_300_K_per_cm3": 4.5e+19, "valence_top_at": "Γ", "distance_to_the_next_valence_band_eV": 0.0}, "structure": {"cell": {"a": 4.166, "c": 24.907}, "sites": [["Cs", "3a", 0, 0, 0], ["Er", "3b", 0, 0, 0.5], ["Se", "6c", 0, 0, 0.2284]], "relaxed_in": "r²SCAN+rVV10", "starting_structure": "a calculated one, made by putting other elements into a structure from the Materials Project or the Crystallography Open Database and relaxing it with the learned potential PET-OMat"}, "ground_state": {"method": "r²SCAN+rVV10", "program": "our DFT code", "energy_above_hull_meV_per_atom": 0, "magnetic_order_without_4f_moments": "none"}, "notes_on_the_results": {"notes": ["Two bands meet at the valence top, to within 5 meV."]}, "run_times": {"this_property": ["Our DFT code, r²SCAN+rVV10 single point with band energies, 4 runs (4 atoms, 100 k-points): from 14 s (bands at 50 k-points) to 28 s (bands at 254 k-points) on 4 vCPUs (Intel Xeon), summing to 90 s.", "Our DFT code, r²SCAN+rVV10 single point with band energies, 2 runs (4 atoms, 100 k-points, bands at 320 k-points): 5 to 19 s each on 16 vCPUs.", "BoltzTraP2, band interpolation and Boltzmann transport (4 atoms, 4 bands, 737 irreducible k-points): 26 s on 4 vCPUs (Intel Xeon).", "Together these used 14 vCPU-minutes."]}}